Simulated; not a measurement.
{"formula": "Li3In2(PO4)3", "space_group": "R-3", "property": "point defect", "of": {"defect": "O vacancy", "site_is_one_of": [["O", "18f", 0.0051, 0.7988, 0.3033], ["O", "18f", 0.0652, 0.8388, 0.5878], ["O", "18f", 0.0783, 0.5684, 0.8654], ["O", "18f", 0.0931, 0.5645, 0.563]]}, "method": {"name": "r²SCAN supercell at one k-point, searched from several starting structures in PBEsol, corrected for its size, and set against HSE06's band edges", "program": "VASP 6.6.1, with our DFT code for the band edges and the permittivity, and pydefect 0.10.1 for the correction", "known_error": "Seven anion vacancies' levels were 0.6 eV from measured ones on average; formation energies were 0.5 eV off for Schottky and Frenkel pairs, nearly all in halides, and a like calculation of neutral oxygen vacancies was 0.8 eV off."}, "notes": ["Only the nearest neighbours are listed, so longer bonds may be left out.", "The remaining notes are on the crystal's structure and ground state.", "The gap in r²SCAN is typically 20 to 30% too narrow, by our tests."], "caution": "Some of these results are doubtful; see the notes after them.", "values": {"stable_charges": null, "transition_levels": null, "formation_energy_with_fermi_level_at_valence_band_top_eV": null, "formation_energy_with_fermi_level_in_mid_gap_eV": null}, "structure": {"cell": {"a": 8.535, "c": 23.322}, "sites": [["Li", "18f", 0.0193, 0.3781, 0.2137], ["In", "6c", 0, 0, 0.1544], ["In", "6c", 0, 0, 0.3539], ["P", "18f", 0.0007, 0.7033, 0.2489], ["O", "18f", 0.0051, 0.7988, 0.3033], ["O", "18f", 0.0652, 0.8388, 0.5878], ["O", "18f", 0.0783, 0.5684, 0.8654], ["O", "18f", 0.0931, 0.5645, 0.563]], "relaxed_in": "r²SCAN", "starting_structure": "a calculated one from the Materials Project"}, "ground_state": {"method": "r²SCAN", "program": "our DFT code", "energy_above_hull_meV_per_atom": 8, "magnetic_order": "none"}, "notes_on_the_results": {"notes": ["Charges from +2 to −2 were calculated, in a supercell of 120 atoms whose images lie 9.2 Å apart. There, at one mean-value k-point, away from Γ, VASP relaxed eleven defect structures with PBEsol, and then, with r²SCAN, the best at each charge that the defect held. A relaxation stops, often at its first step in the second functional, once it is predicted to gain under 4 meV more in the first or 8 meV in the second, and that gain is counted. One that runs out of steps may have up to 50 meV left. The size correction (after Kumagai and Oba) uses a static permittivity of 6.4 to 7.7 by axis. Of the four sites that O has, only three were calculated.", "The band edges are HSE06's, by our DFT code, 5.9 eV apart. Aligned by the mean electrostatic potential, HSE06's valence-band top lies 0.84 eV below r²SCAN's, and its conduction-band bottom 0.32 eV above r²SCAN's, whose gap is 4.75 eV with the supercell's settings. Unless it is said below, a deep level stays put while those edges move, so its depth changes by that edge's shift.", "The defect's levels aren't settled, since at a charge of +2 the whole cell rearranged. Started from the same rearrangement, the perfect supercell gains nothing that matters in PBEsol, so the rearrangement is the defect's own, and reaches too far for this cell.", "The study goes on without counting those runs of the defect, so none of the numbers below is settled. That leaves no calculated state at a charge of +2, though one there may be stable. It may lie far lower, so any formation energy below may be far too high, and any charge beyond those that were calculated is a guess. As the Fermi level rises through the gap, the defect's charge goes from +1 to 0, then −1, then −2. (+1/0) lies 2.18 eV above the valence-band top and 3.74 eV below the conduction-band bottom. (0/−1) lies 5.31 eV above the valence-band top and 0.61 eV below the conduction-band bottom. (−1/−2) lies 5.32 eV above the valence-band top and 0.60 eV below the conduction-band bottom.", "At a charge of +1, with one unpaired electron and 73% of the atoms' spin on one P and two O, one Li atom nearby moves 1.8 Å, and then has 5 O at 2.03 to 2.35 Å, while one other Li atom moves 1.8 Å. At a charge of 0, one Li atom nearby moves 1.7 Å, and then has 3 O at 1.95 to 2.07 Å, while one other Li atom moves 1.7 Å. At a charge of −1, with one unpaired electron and 48% of the atoms' spin on one In, one Li atom nearby moves 1.6 Å, and then has 4 O at 1.94 to 2.23 Å, while one other Li atom moves 1.6 Å. At a charge of −2, one Li atom nearby moves 1.4 Å, and then has 3 O at 1.86 to 1.99 Å, while one other Li atom moves 1.3 Å.", "Formation energy, not settled: 1.13 eV with the Fermi level in mid-gap (−1.05 eV at the valence-band top and −0.08 eV at the conduction-band bottom), under the conditions of growth that favour the defect most, with a chemical potential, counted from the element at 0 K, of −3.19 eV for O, in equilibrium with solid InPO₄ from the Materials Project and solid InP from the Materials Project. Under the conditions that favour it least, it costs 2.09 eV more. Where the energy is below zero, the defect would form until it had moved the Fermi level. These energies put the crystal 8 meV per atom above its competing phases of other formulas, which is within the functional's error, so it is taken as level with them, which narrows the chemical potentials' range or fixes them.", "At a charge of +1 the defect can capture an electron from the conduction-band bottom, which frees 3.74 eV. Its luminescence isn't settled, since its levels aren't, so these numbers are only for information. The atoms then move, by 7.5 amu^½ Å in mass-weighted distance, and give 2.11 eV to phonons, so the emission peaks at 1.63 eV. Of that relaxation, 0.37 eV is the correction for the cell's size, mostly for the ions' polarisation beyond it. The motion and its forces are only those within the cell. By the forces that set off that motion, the phonons' mean energy is 62 meV, and so the Huang–Rhys factor is 34. That makes the band 0.85 eV wide at half its height in the cold, and 0.93 eV at 300 K. The two states' parabolas cross 0.32 eV up, which is the classical barrier to capture without light. Any error in HSE06's gap passes into these energies.", "At a charge of +2 at least one starting structure didn't settle, or rearranged the whole cell, and is left out. It didn't settle on every site, so a lower one may have been missed.", "These further numbers aren't settled. A state at a charge of +2 isn't counted, since the whole cell rearranged. If it is counted, then by r²SCAN's own states, at +2, +1, 0, −1 and −2, (+2/0) lies 2.96 eV below the conduction-band bottom. The formation energy in mid-gap is then 1.12 eV, under the conditions of growth that favour the defect most.", "Another form of this crystal is 1 meV per atom lower, so this one may be unstable to a distortion that this supercell can't hold."]}, "run_times": {"this_property": ["Our DFT code, r²SCAN single point (40 atoms, 25 k-points): 14 s on 4 vCPUs (AMD EPYC).", "Our DFT code, HSE06 single point with band energies (40 atoms, 16 k-points, bands at 1 k-point): 89 s on 16 vCPUs (Intel Xeon).", "Our DFT code, r²SCAN single point with band energies (40 atoms, 50 k-points, bands at 4 k-points): 9 s on 16 vCPUs (AMD EPYC).", "Our DFT code, r²SCAN DFPT Γ-point phonons, permittivity and Born charges with their ground state (40 atoms, 25 k-points, further k-points of its own for the field's response): 90 s on 16 vCPUs (Intel Xeon).", "pydefect, finite-size charge corrections, 14 runs: 2 to 4 s each on 4 vCPUs, summing to 45 s.", "Its runs, timed or not, include those on the perfect crystal, and any on an element, but not those behind its hull of competing phases."]}}